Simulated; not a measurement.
{"formula": "GaS", "space_group": "P6_3/mmc", "property": "surface energy and band edges", "of": {"face": "(0 0 0 1)", "termination": "S, with Ga at 1.07 Å beneath it as cut"}, "method": {"name": "r²SCAN+rVV10 on a slab, with HSE06 for the band edges that are marked so", "program": "dft", "known_error": "In our tests on ten faces, ionisation energies were on average 0.4 eV off in HSE06 and 0.8 in r²SCAN, and up to 1.1 and 1.7 too low (MgO), and seven faces' affinities 0.3 and 0.4 eV off on average, and up to 0.9 and 1.2; the surface energy is untested."}, "notes": ["Layers, chains or molecules can stay where the learned potential left them, with forces under the limit, so the outer atoms' moves are unsure.", "The cut breaks no bond between nearest neighbours.", "The slab is bare and stoichiometric. A learned potential (PET-OMat) chose its cut and starting positions, from which r²SCAN+rVV10 relaxed it, with its middle held. A reconstruction may have been missed.", "The remaining notes are on the crystal's structure and ground state.", "The gap in r²SCAN+rVV10 is typically 20 to 30% too narrow, by our tests."], "values": {"surface_energy_J_per_m2": 0.12, "cleavage_energy_meV_per_A2": 15.6, "ionisation_energy_eV": 5.78, "electron_affinity_eV": 3.88, "ionisation_energy_hse06_eV": 6.08, "electron_affinity_hse06_eV": 3.68, "gap_at_face_eV": 1.9, "tensile_surface_stress_averaged_over_directions_N_per_m": 0.1, "outer_atoms_move_out_from_slab_middle_A": {"S": 0.0}}, "measured": ["Measured on GaS (P63/mmc): ionisation energy 6.5 eV (ultraviolet photoemission in ultrahigh vacuum).", "Measured on GaS (P63/mmc): ionisation energy 6.5 eV."], "structure": {"cell": {"a": 3.581, "c": 15.507}, "sites": [["Ga", "4e", 0, 0, 0.1714], ["S", "4f", "1/3", "2/3", 0.1024]], "relaxed_in": "r²SCAN+rVV10", "starting_structure": "a calculated one from the Materials Project", "slab": {"atoms": 16, "thickness_A": 31.0, "surface_cell": {"a": 3.58, "b": 3.58, "gamma": 120.0}}}, "ground_state": {"method": "r²SCAN+rVV10", "program": "dft", "energy_above_hull_meV_per_atom": 0, "magnetic_order": "none"}, "run_times": {"this_property": ["The learned potential PET-OMat, first guess at the structure, which DFT may not use (8 atoms): 11 s on 4 vCPUs (AMD EPYC).", "The learned potential PET-OMat, screening and relaxations of candidate slabs (at most 128 atoms, 13 faces): 5.8 min on 16 vCPUs (AMD EPYC).", "r²SCAN+rVV10 relaxation in a fixed cell (8 atoms, 25 k-points, cell with vacuum, 2 steps): 15 s on 4 vCPUs (Intel Xeon).", "r²SCAN+rVV10 relaxation in a fixed cell (16 atoms, 25 k-points, cell with vacuum, 2 steps): 8 s on 16 vCPUs (AMD EPYC).", "r²SCAN+rVV10 single point, 4 runs: from 7 s (8 atoms, 72 k-points) to 25 s (16 atoms, 36 k-points, cell with vacuum) on 4 vCPUs (Intel Xeon), summing to 50 s.", "r²SCAN+rVV10 single point with band energies (16 atoms, 36 k-points, bands at 19 k-points, cell with vacuum): 10 s on 16 vCPUs (AMD EPYC).", "r²SCAN+rVV10 single point with band energies, 2 runs (8 atoms, bands at 1 k-point): 8 s (72 k-points) and 9 s (98 k-points) on 4 vCPUs (Intel Xeon).", "HSE06 single point with band energies, 2 runs (8 atoms, 98 k-points): 24 s (bands at 1 k-point) and 42 s (bands at 2 k-points) on 16 vCPUs (AMD EPYC).", "HSE06 single point (8 atoms, 16 k-points, cell with vacuum): 11 s on 16 vCPUs (AMD EPYC).", "Together these used 2.1 vCPU-hours."]}}